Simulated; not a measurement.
{"formula": "TlMnP3O9", "space_group": "Pnma", "property": "effective masses", "method": {"name": "r²SCAN+U without spin–orbit coupling or phonons, as the bare bands' conductivity masses, averaged over each edge's carriers at 300 K", "program": "The DFT code and BoltzTraP2 26.3.1"}, "notes": ["A carrier's mass is the harmonic mean over directions.", "The distance to the next band is the least at one k-point, among the states within 0.1 eV of the edge.", "Spin–orbit coupling on its heavy atoms can change the masses markedly.", "The moments are held in their order, which a real crystal may have lost at 300 K. Another order, even of nearly the same energy, can halve or double a heavy mass.", "Values are capped at 50 mₑ. A heavier mass is only rough, and the interpolation's noise can make it far too light.", "These masses can depend strongly on the U, and with the same U two codes differed by a quarter in one of our tests. Real carriers in such a crystal may hop as small polarons, which are left out.", "Coordinates of k are in the reciprocal axes of the conventional cell.", "The remaining notes are on the crystal's structure and ground state.", "In our tests on oxides of divalent Mn or Ni, the gap in r²SCAN with a U was mostly too narrow, by up to 1.8 eV.", "With spin–orbit coupling a gap in r²SCAN+U is usually too narrow, so it needn't be nearer the real one than the gap without.", "r²SCAN+U can choose the wrong magnetic order, or give one to a crystal that really has none."], "caution": "Some of these results are doubtful; see the notes after them.", "values": {"electron_mass_mₑ": 1.5, "electron_masses_by_direction_mₑ": {"along a": 0.91, "along b": 1.1, "along c": 14}, "electron_density_of_states_mass_mₑ": 2.0, "effective_density_of_conduction_states_at_300_K_per_cm3": 7.1e+19, "conduction_bottom_at": "zone-boundary point k = (0.5, 0, 0.5)", "distance_to_the_next_conduction_band_of_its_spin_eV": 0.02, "hole_mass_mₑ": "over 50", "hole_masses_by_direction_mₑ": {"along c": "over 50", "along b": "over 50", "along a": "over 50"}, "hole_density_of_states_mass_mₑ": 26, "effective_density_of_valence_states_at_300_K_per_cm3": 3.3e+21, "valence_top_at": "zone-boundary point k = (0, 0, 0.5)", "distance_to_the_next_valence_band_of_its_spin_eV": 0.0}, "structure": {"cell": {"a": 9.478, "b": 7.361, "c": 12.226}, "sites": [["Tl", "4c", 0.0896, 0.25, 0.0777], ["Mn", "4c", 0.4861, 0.25, 0.7176], ["P", "4c", 0.205, 0.25, 0.5447], ["P", "8d", 0.2466, 0.0472, 0.3493], ["O", "4c", 0.1031, 0.25, 0.6353], ["O", "4c", 0.2896, 0.25, 0.3117], ["O", "4c", 0.3607, 0.25, 0.5657], ["O", "8d", 0.118, 0.051, 0.8698], ["O", "8d", 0.143, 0.5265, 0.2703], ["O", "8d", 0.169, 0.0819, 0.4643]], "relaxed_in": "r²SCAN+U (U = 1.7 eV on Mn)", "starting_structure": "a calculated one from the Materials Project"}, "ground_state": {"method": "r²SCAN+U", "program": "dft", "energy_above_hull_meV_per_atom": 0, "magnetic_order": "antiferromagnetic", "kind_of_order_is_decided_in_this_method": false}, "notes_on_the_results": {"notes": ["The valence band comes within 0.02 eV of its top at the zone-boundary point k = (0.5, 0, 0.5) too.", "Holes, whose edge lies at the zone-boundary point k = (0, 0, 0.5): 80 mₑ along c, 95 along b and 730 along a, with a harmonic mean of 120. Their band comes within 0.02 eV of that edge at the zone-boundary point k = (0.5, 0, 0.5), where the gap counts as direct. Their density-of-states mass, with all bands and valleys, is 25.7 mₑ. At the edge's own wavevector, the next band of its spin lies 0.04 eV lower. Among the states within 0.1 eV of the edge, that vertical distance falls to zero.", "The remaining notes are on the crystal's structure and ground state.", "The magnetic order is undecided, since the lowest states are too close to rank with confidence.", "The ground state's band edges weren't searched for again with spin–orbit coupling, so its gap with that may be too wide."], "on_the_method": {"known_error": "We have no test on magnets or on bands as narrow as its holes', whose masses depend strongly on the functional and the U, and whose real carriers often hop as small polarons."}}, "run_times": {"this_property": ["r²SCAN+U single point with band energies, 5 runs (56 atoms, 54 k-points, spin-polarised): from 71 s (bands at 25 k-points) to 8.1 min (bands at 320 k-points) on 16 vCPUs (AMD EPYC), summing to 22 min.", "BoltzTraP2, band interpolation and Boltzmann transport (56 atoms, 16 bands, 356 irreducible k-points): 3 s on 4 vCPUs (AMD EPYC).", "Together these used 6.0 vCPU-hours."]}}